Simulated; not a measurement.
{"formula": "Ba2CrTaO6", "space_group": "Fm-3m", "property": "lattice thermal conductivity", "of": {"temperature_K": 300}, "method": {"name": "the phonons' Boltzmann equation with three-phonon, four-phonon and isotope scattering but none by spins, and wave-like tunnelling between branches, on forces from r²SCAN+U", "program": "The DFT code, phono3py 4.13 and FourPhonon 1.3, with our own scripts for the force constants", "known_error": "In our test of r²SCAN near 300 K on 44 crystals that are bonded in three dimensions, it lay typically 13% above single crystals' measured values and 50% above polycrystals', and one in ten was off by a factor of 2. None of those was a metal or a magnet, or held hydrogen."}, "notes": ["The conductivity is a mean over directions, for the perfect lattice as it is at 0 K, whether or not that survives to this temperature.", "The force constants were fitted to the forces in 26 randomly displaced supercells, with Born charges found by perturbation theory with PBEsol+U, on the crystal as relaxed in that, with a U of 2.8 eV on Cr.", "The strongest bonds set the cubic forces' share, which says little of a loosely held atom.", "The carriers' medians are weighted by the heat that each mode carries, and that of the free path needn't be the product of the other two. These medians follow whichever modes still carry the heat, so more scattering can raise them.", "Branches are counted from the lowest at each wavevector.", "The phonons' mesh has 729 wavevectors, and a listed mode's share of the heat is that of all its equivalent wavevectors together. The modes nearest Γ also stand for the longer waves that the mesh misses, so their shares, and those of the lowest frequencies, depend on the mesh.", "Tunnelling between branches is in the conductivity, and is left out of the shares of the heat and of the medians.", "The crystal is taken as perfectly ordered, and any mixing of its elements on one kind of site, as in a solid solution, would usually lower the conductivity, and greatly if their masses differ widely.", "The heat capacity and the diffusivity too are the vibrations' alone.", "Wavevectors q are in the reciprocal axes of the conventional cell.", "The values leave out spin–orbit coupling.", "The remaining notes are on the crystal's structure and ground state.", "In our tests on oxides, the gap in r²SCAN with a U missed measured ones by 0.5 eV on average, and was about as often too wide as too narrow.", "r²SCAN+U can choose the wrong magnetic order, or give one to a crystal that really has none."], "caution": "The crystal's structure or ground state is in some doubt; see the notes after the results.", "values": {"conductivity_W_per_m_K": 11, "isotopically_pure_conductivity_W_per_m_K": 11, "conductivity_in_100_nm_grains_W_per_m_K": 6.6, "frequency_below_which_heat_is_carried_in_100_nm_grains_cm-1": {"50%": 97, "90%": 343}, "percent_of_heat_by_the_lowest_three_branches_in_100_nm_grains": 53, "lattice_thermal_diffusivity_mm2_per_s": 4.4, "isochoric_heat_capacity_MJ_per_m3_K": 2.54, "heat_carriers": {"median_free_path_nm": 61, "median_speed_km_per_s": 3.1, "median_lifetime_ps": 19, "percent_of_heat_capacity_that_carries_half_the_heat": 0.83}, "frequency_below_which_heat_is_carried_cm-1": {"50%": 76, "90%": 277}, "percent_of_heat_by_frequency_cm-1": {"0 to 50": 21, "50 to 100": 48, "100 to 150": 7, "150 to 200": 8, "200 to 250": 3, "250 to 300": 4, "300 to 350": 3, "350 to 400": 3, "over 400": 2}, "percent_of_heat_by_branch": {"1": 20, "2": 23, "3": 29, "4": 1, "5": 1, "6": 3, "7 to 30": 24}, "modes_that_carry_the_most_heat": [{"branch": 3, "at": "q = (1/9, 1/9, 1/9)", "equivalent_wavevectors": 8, "frequency_cm-1": 51, "speed_km_per_s": 6.2, "lifetime_ps": 52, "percent_of_heat": 11.4}, {"branch": 3, "at": "q = (1/3, 1/9, 1/9)", "equivalent_wavevectors": 24, "frequency_cm-1": 91, "speed_km_per_s": 5.0, "lifetime_ps": 19, "percent_of_heat": 5.7}, {"branch": 3, "at": "q = (2/9, 2/9, 0)", "equivalent_wavevectors": 12, "frequency_cm-1": 80, "speed_km_per_s": 5.5, "lifetime_ps": 23, "percent_of_heat": 4.6}, {"branch": 1, "at": "q = (2/9, 0, 0)", "equivalent_wavevectors": 6, "frequency_cm-1": 35, "speed_km_per_s": 3.6, "lifetime_ps": 84, "percent_of_heat": 4.4}, {"branch": 2, "at": "q = (2/9, 0, 0)", "equivalent_wavevectors": 6, "frequency_cm-1": 35, "speed_km_per_s": 3.6, "lifetime_ps": 84, "percent_of_heat": 4.4}, {"branch": 1, "at": "q = (1/9, 1/9, 1/9)", "equivalent_wavevectors": 8, "frequency_cm-1": 29, "speed_km_per_s": 3.5, "lifetime_ps": 56, "percent_of_heat": 4.0}, {"branch": 2, "at": "q = (1/9, 1/9, 1/9)", "equivalent_wavevectors": 8, "frequency_cm-1": 29, "speed_km_per_s": 3.5, "lifetime_ps": 56, "percent_of_heat": 4.0}, {"branch": 2, "at": "q = (1/3, 1/9, 1/9)", "equivalent_wavevectors": 24, "frequency_cm-1": 55, "speed_km_per_s": 3.1, "lifetime_ps": 28, "percent_of_heat": 3.3}], "heat_capacity_weighted_anharmonic_linewidth_percent_of_frequency": 1.1, "cubic_forces_at_classical_thermal_displacements_percent_of_harmonic": 15, "four_phonon_percent_of_heat_carrying_phonons_scattering": 4, "tunnelling_percent_of_conductivity": 3}, "structure": {"cell": {"a": 8.061}, "sites": [["Ba", "8c", 0.25, 0.25, 0.25], ["Cr", "4a", 0, 0, 0], ["Ta", "4b", 0.5, 0.5, 0.5], ["O", "24e", 0.2519, 0, 0]], "relaxed_in": "r²SCAN+U (U = 1 eV on Cr)", "starting_structure": "a calculated one from the Alexandria database"}, "ground_state": {"method": "r²SCAN+U", "program": "dft", "energy_above_hull_meV_per_atom": 0, "magnetic_order": "antiferromagnetic"}, "notes_on_the_results": {"notes": ["The forces are those of the antiferromagnetic state that was calculated, at 0 K. Its spins then have less symmetry than the crystal, so the fit averages the force constants over their domains, and misses the harmonic forces by 1.1%. Heat that the spins carry is left out, and so is their scattering of phonons. That scattering would lower the lattice's part, above all where the spins are disordered. In our test at 300 K, MnF₂, MnO and MnTe, and NiO and Fe₂O₃ with a U, came out at 0.7 to 1.4 times their measured conductivities, but Cr₂O₃ at 3.4 times.", "The conductivity would be 5% higher without four-phonon scattering, and 1% higher in the relaxation-time approximation.", "Our own correction for the longest sound waves, which phono3py's mesh samples poorly, gives 15% of the conductivity.", "The grains' walls are taken to scatter every phonon. The conductivity in grains includes 0.28 W/(m K) of tunnelling, which was calculated again with the walls' scattering added to the modes' widths.", "By the fitted force constants, the lowest optical mode at Γ is 131 cm⁻¹, with 100% of its kinetic energy on Ba; and the lowest mode of the waves that double the cell, at L, is 91 cm⁻¹, moving the atoms mostly across the wavevector, with 68% of its kinetic energy on Ba and 28% on Ta. A mode can be low because its atoms are heavy, so these shares needn't show which atom is held most loosely.", "A separate calculation of its harmonic spectrum, by frozen waves, found no imaginary mode at its own wavevectors.", "The remaining notes are on the crystal's structure and ground state.", "In rougher runs, whose k-points may differ, another magnetic order lies only 1.8 meV per Cr above the one that is given, and has a gap in r²SCAN+U that is about 0.5 eV wider."]}, "run_times": {"this_property": ["Drawing of randomly displaced supercells: 1 s on 4 vCPUs (AMD EPYC).", "r²SCAN+U single point, 30 runs (spin-polarised): from 13 s (60 atoms, 6 k-points) to 63 s (100 atoms, 2×2×2 k-mesh) on 16 vCPUs, summing to 16 min.", "PBEsol+U single point, 2 runs (20 atoms, spin-polarised): 9 s (36 k-points) and 19 s (150 k-points) on 4 vCPUs (AMD EPYC).", "PBEsol+U relaxation (20 atoms, 36 k-points, spin-polarised, 5 steps): 18 s on 4 vCPUs (AMD EPYC).", "PBEsol+U single point with band energies (20 atoms, 150 k-points, bands at 45 k-points, spin-polarised): 14 s on 16 vCPUs (AMD EPYC).", "PBEsol+U single point with band energies (20 atoms, 150 k-points, bands at 12 k-points, spin-polarised): 24 s on 4 vCPUs (AMD EPYC).", "PBEsol+U DFPT permittivity and Born charges with their ground state (20 atoms, 64 k-points, further k-points of its own for the field's response, spin-polarised): 53 s on 16 vCPUs (AMD EPYC).", "phono3py and FourPhonon, phonon Boltzmann transport with three-phonon scattering and randomly sampled four-phonon processes, after a fit of force constants to given forces (10 atoms, 729 three-phonon q-points): 54 s on 16 vCPUs (AMD EPYC).", "Together these used 4.9 vCPU-hours."]}}